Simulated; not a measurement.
{"formula": "BaNb2O6", "space_group": "Pbam", "property": "core-level shift in X-ray photoemission", "of": {"line": "O 1s", "reference": "IrO₂, in space group 136"}, "method": {"name": "r²SCAN without spin–orbit coupling, with a core electron taken out of one atom in a supercell of 72 atoms, and the valence electrons relaxed (ΔSCF). Our own script subtracts the reference crystal's result", "program": "VASP 6.6.1, with our DFT code and pydefect 0.10.1 for a charged supercell's images", "known_error": "In our tests on 16 lines of oxides with a gap, 11 shifts were 0.4 to 1.5 eV above the measured ones, by 1.1 on average, and the others, which were Ti's and those of the narrow-gap Bi₂O₂Se, were up to 0.8 below them."}, "notes": ["The hole leaves the supercell charged. The screening part includes a correction of +0.42 eV for its periodic images, with the electrons' permittivity of 4.3 to 5.6 that our DFT code gives in r²SCAN.", "Counted from the valence band's top, as the known error's measurements of such crystals are too, a shift tells as much of that top as of the atom's charge. Counted from the Fermi level, as most spectra are, the line would lie higher by up to that top's real distance from the conduction band. The top is r²SCAN's, whose error differs between kinds of state, so a small shift between two crystals with unlike tops may be the functional's.", "The sites of O are numbered as the structure lists them, and a value without a site is the mean over its atoms.", "A positive shift is a higher binding energy than the reference's. The initial-state part is from the level's depth in the ground state, and the screening part is positive where the hole is screened less well than in the reference. Satellites, vibrations and surfaces are left out.", "The level's depth is from the crystal's own cell, and the screening part from two runs of the supercell with the same settings, with the hole and without. There the hole's atom is a species of its own, and the others may have softer PAW files.", "The reference was calculated at its measured structure.", "The remaining notes are on the crystal's structure and ground state.", "A measured crystal that otherwise matches it is reported with a distortion to a lower symmetry, which the calculated one lacks.", "In a wide-gap oxide of Ti, V, Nb, Ta, Mo or W, the gap in r²SCAN is typically 0 to 15% below the measured edge of absorption, by our tests."], "structure": {"cell": {"a": 6.13, "b": 10.47, "c": 3.897}, "sites": [["Ba", "2a", 0, 0, 0], ["Nb", "4h", 0.0447, 0.3483, 0.5], ["O", "4g", 0.0925, 0.3483, 0], ["O", "4h", 0.1136, 0.8048, 0.5], ["O", "4h", 0.1955, 0.5397, 0.5]], "relaxed_in": "r²SCAN", "starting_structure": "a measured one from the Crystallography Open Database"}, "values": {"binding_energy_from_the_valence_band_top_eV": 527.9, "binding_energy_shift_eV": -2.1, "initial_state_part_eV": -3.3, "screening_part_eV": 1.21, "binding_energy_from_the_valence_band_top_by_site_eV": {"O1": 527.72, "O2": 528.04, "O3": 527.95}, "binding_energy_shift_by_site_eV": {"O1": -2.28, "O2": -1.96, "O3": -2.05}, "initial_state_part_by_site_eV": {"O1": -3.44, "O2": -3.17, "O3": -3.3}, "screening_part_by_site_eV": {"O1": 1.16, "O2": 1.21, "O3": 1.25}, "counted_from": "the valence band's top", "reference_counted_from": "the Fermi level"}, "ground_state": {"method": "r²SCAN", "program": "our DFT code", "energy_above_hull_meV_per_atom": 0, "magnetic_order": "none"}, "notes_on_the_results": {"notes": ["The remaining notes are on the crystal's structure and ground state.", "The crystal's relaxation began in space group P2_1/c with 18 atoms in the primitive cell, and ended within 0.03 Å of the higher symmetry of space group Pbam."]}, "run_times": {"this_property": ["Our DFT code, r²SCAN DFPT permittivity and Born charges with their ground state (18 atoms, 36 k-points, 36-point k-mesh for the density and further k-points of its own for the field's response): 19 s on 16 vCPUs (AMD EPYC).", "pydefect, image-charge correction: 2 s on 4 vCPUs (Intel Xeon).", "Its runs, timed or not, include those on its reference."]}}